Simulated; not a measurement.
{"formula": "BaSrZnO3", "space_group": "Cmcm", "property": "large polarons", "method": {"name": "r²SCAN, by Fröhlich's model and Feynman's solution of it, from the band masses, the Born charges and the vibrations at Γ", "program": "dft", "known_error": "In our tests on six simple semiconductors and halides, the electrons' coupling lay within 20% of the value that follows from measurements in five (listed by Devreese, arXiv:cond-mat/0004497) and was half of it in CuCl (whose measured phonon we took from memory), and holes, edges of d or f bands and compounds of Pb, Bi or Po weren't tested."}, "notes": ["Masses are in electron masses, at the polar phonons' energy from each band edge, and α is the Fröhlich coupling. The model leaves out short-range forces, which can trap a carrier whatever its α.", "Here k is in the reciprocal vectors of the cell that is given.", "The remaining notes are on the crystal's structure and ground state.", "The gap in r²SCAN is typically 20 to 30% too narrow, by our tests."], "structure": {"cell": {"a": 3.561, "b": 11.847, "c": 10.128}, "sites": [["Ba", "4c", 0, 0.242, 0.25], ["Sr", "4a", 0, 0, 0], ["Zn", "4c", 0, 0.517, 0.25], ["O", "4c", 0, 0.9285, 0.25], ["O", "8f", 0, 0.3805, 0.6009]], "relaxed_in": "r²SCAN", "starting_structure": "a calculated one from the Alexandria database"}, "values": {"electron_frohlich_coupling": 2.19, "electron_polaron_binding_meV": 111, "electron_polaron_mass_m_e": 0.63, "hole_frohlich_coupling": 5.43, "hole_polaron_binding_meV": 292, "hole_polaron_mass_m_e": null, "mean_longitudinal_polar_phonon_meV": 49}, "ground_state": {"method": "r²SCAN", "program": "dft", "energy_above_hull_meV_per_atom": 88, "magnetic_order": "none"}, "notes_on_the_results": {"notes": ["ε∞ is 3.65 and ε₀ is 13.8, and 1/ε∞ − 1/ε₀, as a mean over directions, is 0.200. The longitudinal polar modes that screen most lie between 25 and 63 meV.", "Electrons, at Γ: the conductivity mass is 0.41, and α uses ⟨√m⟩² = 0.42. Summed over the polar modes, α is 2.19, and with a mean phonon of 49 meV the length √(ħ/2mω) is 13.6 Å. The polaron is bound by 111 meV, and its mass is 0.63.", "Holes, at Γ: the conductivity mass is 2.4, and α uses ⟨√m⟩² = 2.6, over 2 bands. Summed over the polar modes, α is 5.43, and with a mean phonon of 49 meV the length √(ħ/2mω) is 5.5 Å. The polaron is bound by 292 meV, and its mass is 22. With the band's anisotropy, the coupling is taken to add to the polaron's mass as α = 6.41 would in a round band. The bands' mixing, which is left out, would make the polaron heavier. By direction and band, the masses run from about 0.50 to 8.2 or more, so one mass stands for them only roughly. The polaron's mass counts as no value, since at so strong a coupling it rises steeply with any error in α, and the carrier may trap itself. Another valley at a point near k = (0.3, 1, 0), 0.09 eV further from the gap, is left out."]}, "run_times": {"this_property": ["r²SCAN DFPT Γ-point phonons, permittivity and Born charges with their ground state (12 atoms, 80 k-points, further k-points of its own for the field's response): 41 s on 16 vCPUs (Intel Xeon).", "r²SCAN single point with band energies, 4 runs (12 atoms, 81 k-points): from 9 s (bands at 12 k-points) to 17 s (bands at 56 k-points) on 4 vCPUs (Intel Xeon), summing to 49 s.", "Together these used 14 vCPU-minutes."]}}